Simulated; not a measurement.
{"step": "Al(Me-amd)(CH3)2* → Al(CH3)2* + Me-amd*", "abbreviations": {"Me-amd": "N,N'-dimethylacetamidinate, C4H9N2"}, "face": "Ni(111)", "about": "Part of a network of reactions for the thermal atomic layer deposition of Ni on itself. The slab was cut from the crystal at rev-vdW-DF2's lattice (a = 3.497 Å), and is 6.1 Å thick, with its lowest 50% of atoms held. It's a magnet in rev-vdW-DF2, with up to 0.7 μB on an atom, and the learned potentials that proposed its structures take no spin. In rev-vdW-DF2's tests of this slab with Cl, CO and an adatom, a finer k-mesh than the energies' moved an energy of adsorption by up to 0.01 eV (0.8%), a wider cell (where the site was the same) by 0.007 eV (0.4%), and more held layers by 0.01 eV (0.6%), where the percentages are of those energies' mean size. r²SCAN+rVV10 makes the clean slab a stronger magnet than rev-vdW-DF2 does (0.81 μB an atom against 0.65), and can stand apart on it: counted from CH₄ and H₂, it puts a C atom 0.48 eV higher, against at most 0.13 on the pure metals without spin.", "method": "Plane-wave PAW DFT in our DFT code. rev-vdW-DF2 made the structures and vibrations, from starts that learned potentials proposed, and r²SCAN+rVV10, optB88-vdW and RPBE are single points on those structures. optB88-vdW is close kin to rev-vdW-DF2, so their agreement shows little, and RPBE has no dispersion, so it binds large fragments too weakly. A star marks what is adsorbed. Each fragment is alone in its cell on a clean face, where a film that grows is crowded and rough. Energies are electronic, with no zero-point energy unless they say so. The slab is Ni64, with its lowest 32 atoms held, in a cell of 0.85 nm² by 22.5 Å, with a dipole correction. Its k-mesh is 2×2 shifted for structures and 3×3 shifted for energies, which are extrapolated from a Gaussian smearing of 0.2 eV. Each energy had a search for lower electronic states. rev-vdW-DF2's also tested for a magnet, and the other methods have spin only where it found one. Wavenumbers are with the slab held still, so by the reduced mass the stretch of a bond to one of its atoms is too low, by up to about half where that atom is much the lighter. Reactants and products are each at their lowest found, and apart, from runs that aren't among those timed here. Free molecules and solids were relaxed in rev-vdW-DF2 too, in cells and meshes of their own, and each method has one cutoff for them and the slab. Atoms count as bonded within 1.22 times the sum of their covalent radii plus 0.1 Å, and hollows of different stacking aren't told apart.", "search": "The learned potential PET-MAD began 32 scans, and refined the lowest, which it also tried at 24 other places. Another learned potential climbed from 32 copies of the lowest tops. DFT tried 2 of the lowest paths, and a lower one may exist. Moves between sites and conformers are taken to be faster than the step. One calculator jumped between all these structures, which is the likely cause of any warning on its trajectory's energy.", "known_errors": ["Against 15 barriers of small molecules on Ru, Rh, Ir and NiAl, derived from measurements (three are those of functionals that match molecular beams, one of them RPBE), the mean absolute error was 0.41 eV (46% of the mean size) in rev-vdW-DF2, 0.50 (55%) in r²SCAN+rVV10, 0.35 (39%) in optB88-vdW and 0.16 (18%) in RPBE. On average rev-vdW-DF2 put the 7 from the gas 0.56 eV (77%) too low, the 5 splittings on the surface 0.29 eV (31%) too low and the 3 recombinations 0.28 eV (22%) too high. In rev-vdW-DF2, 29 differences between them of over 0.2 eV (0.87 on average) were 58% off, and 86% had the right sign. So rev-vdW-DF2 missed our pass mark (0.2 eV and 25%, with differences under 50% off and 85% right in sign). RPBE met it. Trends between faces are barely tested. No measured case had a halogen, a precursor or a large ligand, or was on Mo or a silicide.", "In all 26 whole reactions that were checked against tabulated enthalpies (of metal halides, carbonyls and RuO₄), all four methods put the way from the gaseous precursor to the film too far uphill, by a mean 1.6 to 1.9 eV a molecule (47% to 57% of the mean size). Their spread doesn't show this error, and how it's shared among the steps is unknown.", "A random 162 steps were searched again on PET-MAD alone, about three times as hard and from another seed. In rev-vdW-DF2 its top was over 0.1 eV lower (about 14% of a typical barrier) in 24, and that much higher in 11. Only 10 of the lower ones were converged saddles that lead to the products, and those were at most 0.5 eV lower.", "As a test of the program alone, VASP made r²SCAN+rVV10 single points on the same structures for 1099 steps of smaller fragments without spin. Its barriers differed from our DFT code's by a mean 0.004 eV (0.6% of their mean size), and by at most 0.03."], "outcome": "The top is a saddle that was converged on DFT's forces, with a negative curvature along its mode. DFT relaxations from its two sides gave the structures before and after it. Those could stop at 0.05 eV/Å, so either may be a shelf and no true minimum.", "top_above_the_reactants_eV": {"rev-vdW-DF2": 0.37, "r²SCAN+rVV10": 0.36, "optB88-vdW": 0.41, "RPBE": 0.45, "range": "0.09 eV, 23% of their mean size (0.05 eV without RPBE)"}, "top_above_the_free_molecule_eV": {"rev-vdW-DF2": -1.42, "r²SCAN+rVV10": -1.74, "optB88-vdW": -1.49, "RPBE": 0.8, "range": "2.54 eV, 186% of their mean size (0.32 eV without RPBE)", "signs": "differ, but only by RPBE's"}, "reaction_energy_eV": {"rev-vdW-DF2": 0.19, "r²SCAN+rVV10": 0.16, "optB88-vdW": 0.32, "RPBE": 0.11, "range": "0.21 eV, 108% of their mean size (0.16 eV without RPBE)", "signs": "agree"}, "rates": {"about": "By transition-state theory, at kT/h over the highest in free energy of the top and the two sides, with no tunnelling, diffusion or count of equivalent paths. Where two fragments meet, a constant is per site, and is to be multiplied by both coverages. The adsorbate's atoms vibrate harmonically on a rigid slab, with imaginary modes and those under 50 cm⁻¹ raised to that, which understates the entropy of what is loosely bound.", "°C": [200, 300, 400], "forward": {"rev-vdW-DF2_zero_point_change_to_the_top_eV": -0.04, "rev-vdW-DF2_prefactor_over_the_top_at_300_°C_per_s": "1.2e+13", "log10_rate_constant_per_s": {"rev-vdW-DF2": [9.5, 10.2, 10.6], "r²SCAN+rVV10": [9.6, 10.2, 10.7], "optB88-vdW": [9.1, 9.8, 10.3], "RPBE": [8.7, 9.5, 10.1], "range": [0.9, 0.7, 0.6], "range_without_RPBE": [0.5, 0.4, 0.4]}}, "backward": {"rev-vdW-DF2_zero_point_change_to_the_top_eV": 0.01, "rev-vdW-DF2_prefactor_over_the_top_at_300_°C_per_s": "9.7e+11", "log10_rate_constant_per_s": {"rev-vdW-DF2": [10.0, 10.3, 10.6], "r²SCAN+rVV10": [9.8, 10.1, 10.4], "optB88-vdW": [11.0, 11.2, 11.3], "RPBE": [8.4, 9.0, 9.4], "range": [2.6, 2.2, 1.9], "range_without_RPBE": [1.2, 1.1, 0.9]}}, "from_the_gas": {"about": "Of an ideal gas that is trapped at every collision, and then either leaves or takes this step, on 15 sites a nm².", "collisions_per_site_and_s_at_10_Pa": [6800.0, 6200.0, 5700.0], "log10_chance_per_collision": {"rev-vdW-DF2": [0.0, 0.0, 0.0], "r²SCAN+rVV10": [0.0, 0.0, 0.0], "optB88-vdW": [0.0, 0.0, 0.0], "RPBE": [-16.4, -14.8, -13.6], "range": [16.4, 14.8, 13.6], "range_without_RPBE": [0.0, 0.0, 0.0]}}}, "in_rev-vdW-DF2": {"apart": {"Al(Me-amd)(CH3)2*": "Al to 3 Ni; N to 1 Ni (×2)", "Al(CH3)2*": "Al to 3 Ni; C to 1 Ni", "Me-amd*": "N to 1 Ni; N to 2 Ni"}, "along_the_path": {"before": {"eV_against_the_top_on_the_structures_mesh": -0.35, "parting_Al1–N20_Å": 2.06, "bonded": "Al to 3 Ni; N to 1 Ni (×2)"}, "top": {"eV_against_the_top_on_the_structures_mesh": 0.0, "parting_Al1–N20_Å": 2.85, "bonded": "Al to 3 Ni; N to 2 Ni; N to 1 Ni"}, "after": {"eV_against_the_top_on_the_structures_mesh": -0.02, "parting_Al1–N20_Å": 3.27, "bonded": "Al to 3 Ni; N to 2 Ni; N to 1 Ni"}}, "at_the_top": {"bonds_to_the_slab_Å": {"Al1–Ni(s)": [2.42, 2.62, 2.68], "N14–Ni(s)": [2.03, 2.12], "N20–Ni(s)": [1.94]}, "own_bonds_Å": {"Al1–C2": 2.0, "Al1–C6": 1.99, "C10–N14": 1.48, "N14–C15": 1.37, "C15–C16": 1.5, "C15–N20": 1.33, "N20–C21": 1.47}, "bader_charge_e": 0.15, "bader_charges_e": {"Al1": 2.02, "C2": -0.68, "C6": -0.68, "C10": 0.3, "N14": -1.06, "C15": 0.97, "C16": 0.01, "N20": -1.13, "C21": 0.31}, "work_function_eV": {"clean": 5.33, "with_it": 3.97}, "d_band_centre_of_the_bonded_atoms_when_clean_eV": -1.46, "moment_of_the_cell_μB": {"clean": 41.45, "with_it": 40.75}, "largest_move_of_a_slab_atom_Å": 0.18, "wavenumbers_cm-1": "70i 52 57 87 95 101 102 117 123 137 145 157 175 219 221 223 232 266 276 327 377 441 519 536 541 550 581 595 617 629 712 795 936 997 1008 1068 1075 1091 1115 1119 1132 1141 1313 1349 1365 1376 1380 1385 1388 1400 1402 1409 1416 1431 1447 1451 1487 2788 2884 2898 2905 2920 2941 2950 2971 2973 2977 2993 2999 3003 3005 3085", "structure_Å": "Al1 0.00 0.00 2.11; C2 -0.61 -1.54 3.22; H3 -1.69 -1.42 3.40; H4 -0.47 -2.53 2.76; H5 -0.10 -1.52 4.20; C6 0.35 1.58 3.27; H7 -0.65 1.94 3.58; H8 0.88 2.43 2.80; H9 0.88 1.28 4.19; C10 2.14 -4.59 2.57; H11 1.31 -4.52 3.30; H12 3.06 -4.89 3.09; H13 1.86 -5.41 1.88; N14 2.30 -3.33 1.82; C15 2.66 -2.26 2.60; C16 3.09 -2.50 4.02; H17 3.98 -3.16 4.03; H18 3.35 -1.57 4.53; H19 2.30 -3.01 4.59; N20 2.65 -1.05 2.06; C21 3.30 0.06 2.78; H22 3.14 0.99 2.21; H23 4.39 -0.11 2.86; H24 2.88 0.21 3.78; Ni(s) 1.10 1.08 -0.01; Ni(s) -0.13 -1.10 -0.04; Ni(s) -1.34 1.02 0.02; Ni(s) 3.58 -3.27 0.13; Ni(s) 1.15 -3.21 0.15; Ni(s) 2.37 -0.99 0.14"}}, "notes": ["In RPBE the reactant lies above the free molecule at this structure, so that method's rates here mean little.", "No barrier was sought between the gas and its adsorbed state."], "run_times": ["a search for a fragment's poses with the learned potential PET-MAD (88 atoms): 1,193 s on 16 vCPUs (AMD EPYC).", "a search for a step's saddles with the learned potential PET-MAD (88 atoms): 2,836 s on 16 vCPUs (Intel Xeon).", "rev-vdW-DF2 search for a saddle and its ends in our DFT code, with the learned potential PET-MAD choosing the steps, 2 runs (88 atoms): 928 to 1,546 s each on 16 vCPUs (AMD EPYC, Intel Xeon).", "rev-vdW-DF2 relaxation of a slab in our DFT code (64 atoms): 78 s on 16 vCPUs (AMD EPYC).", "rev-vdW-DF2 single point on a slab in our DFT code, with a search for lower electronic states, 3 runs (64 to 88 atoms): 145 to 196 s each on 16 vCPUs (AMD EPYC, Intel Xeon).", "r²SCAN+rVV10 single point on a slab in our DFT code, with a search for lower electronic states, 2 runs (64 to 88 atoms): 550 to 795 s each on 16 vCPUs (Intel Xeon).", "optB88-vdW single point on a slab in our DFT code, with a search for lower electronic states, 2 runs (64 to 88 atoms): 158 to 214 s each on 16 vCPUs (AMD EPYC).", "RPBE single point on a slab in our DFT code, with a search for lower electronic states, 2 runs (64 to 88 atoms): 109 to 316 s each on 16 vCPUs (AMD EPYC, Intel Xeon).", "searches for saddles and their ends with a learned potential, and not DFT (88 atoms): 22 s on one shared H100.", "rev-vdW-DF2 force constants of an adsorbate by finite differences in our DFT code, 4 runs (88 atoms): 851 to 2,388 s each on 16 vCPUs (AMD EPYC, Intel Xeon)."]}